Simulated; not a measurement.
{"formula": "C14H18ClCuN4S2", "space_group": "P-1", "property": "orbital make-up of the electronic states", "method": {"name": "r²SCAN+rVV10, with Löwdin's projections of the states", "program": "our DFT code", "known_error": "In our tests on 61 crystals, our DFT code and VASP agreed within 0.05 eV on a centre and 1 point on a share nine times in ten, but another choice of orbitals often changes a share by 10 to 60% of itself, and typically moves a centre by 0.1 eV, or by 0.3 for an early metal's d and 0.7 for a metal's p."}, "notes": ["Our DFT code projects the states on free atoms' orbitals, made orthogonal by Löwdin's method, and our own script averages over energy, so counts and shares are approximate.", "A shell's centre is the mean energy of the middle 80% of its filled states, over all its element's atoms, and its marks are the means around their 10% and 90% points. Its count includes its share of the bonds, so a formally empty shell has one too.", "Energies are from the valence-band top, and states are counted down to −12 eV. A shell may have gaps between its marks, so its centre is a mean and needn't be a level. Weight in a distant band can pull a mark far out, and the centre too.", "The shares of the highest filled and the lowest empty state are means over any states that are degenerate with them. Those within 0.3 eV can differ, since a flatter band nearby can outweigh that state.", "The rest of the states lies in shells that aren't named, such as most elements' outer s, or in no orbital, as between the atoms. Most metals' empty p shells aren't projected on, so their neighbours' counts and shares take in part of that weight.", "The remaining notes are on the crystal's structure and ground state.", "r²SCAN binds monovalent Cu in halides too weakly against divalent Cu and the metal, by 0.3 to 0.5 eV for each Cu atom in our tests against measurement. So it makes the real CuCl, CuBr and CuI unstable, and halides with less Cu too stable.", "r²SCAN+rVV10 puts Cu's and Ag's filled d levels too high, so such a compound's gap is typically 0.6 to 1.1 eV too narrow, and can close."], "caution": "Some of these results are doubtful; see the notes after them.", "structure": {"cell": {"a": 8.749, "b": 9.33, "c": 11.205, "alpha": 68.23, "beta": 77.7, "gamma": 78.38}, "sites": [["N", "2i", 0.0018, 0.1266, 0.1173], ["N", "2i", 0.1586, 0.3522, 0.796], ["N", "2i", 0.3543, 0.2773, -0.0047], ["N", "2i", 0.4674, 0.0974, 0.6688], ["H", "2i", 0.0484, 0.7574, 0.3671], ["H", "2i", 0.092, 0.8706, 0.925], ["H", "2i", 0.0679, 0.1501, 0.8332], ["H", "2i", 0.1296, 0.678, 0.5369], ["H", "2i", 0.1124, 0.1054, 0.0702], ["H", "2i", 0.1569, 0.5241, -0.0452], ["H", "2i", 0.1263, 0.2115, 0.3097], ["H", "2i", 0.1127, 1.0144, 0.3991], ["H", "2i", 0.2397, 0.5647, 0.7383], ["H", "2i", 0.1146, 0.4806, 0.1255], ["H", "2i", 0.2297, 0.0702, 0.2418], ["H", "2i", 0.2526, 0.609, 1.0326], ["H", "2i", 0.2832, 0.2975, 0.9262], ["H", "2i", 0.3731, 0.1073, 0.5109], ["H", "2i", 0.4453, 0.1883, 0.0061], ["H", "2i", 0.3896, 0.3812, 0.3915], ["H", "2i", 0.4005, 0.6086, 0.2964], ["H", "2i", 0.4331, 0.8821, 0.1874], ["Cu", "2i", 0.394, 0.8889, 0.7781], ["C", "2i", -0.0214, 0.1137, 0.2409], ["C", "2i", 0.0131, 0.3202, 0.6512], ["C", "2i", 0.0304, 0.4702, 0.5626], ["C", "2i", 0.0782, 0.267, 0.7649], ["C", "2i", 0.1107, 0.5602, 0.5978], ["C", "2i", 0.173, 0.4964, 0.7129], ["C", "2i", 0.1204, 0.0999, 0.3009], ["C", "2i", 0.2079, 0.5039, 0.0412], ["C", "2i", 0.3371, 0.3694, 0.0632], ["C", "2i", 0.4227, 0.1737, 0.5512], ["C", "2i", 0.4328, 0.3295, 0.4838], ["C", "2i", 0.4509, 0.6648, 0.3452], ["C", "2i", 0.4962, 0.4164, 0.5347], ["C", "2i", 0.5311, 0.1796, 0.7176], ["S", "2i", 0.2028, 0.8834, 0.6704], ["S", "2i", 0.449, 0.3387, 0.1782], ["Cl", "2i", 0.2944, 0.9334, 0.9819]], "relaxed_in": "r²SCAN+rVV10", "starting_structure": "a measured one from the Crystallography Open Database"}, "values": {"filled_shells": {"N 2p": {"electrons_per_atom": 3.6, "centre_eV": -6.29, "lower_mark_eV": -10.6, "upper_mark_eV": -2.4}, "H 1s": {"electrons_per_atom": 0.6, "centre_eV": -7.1, "lower_mark_eV": -10.4, "upper_mark_eV": -4.5}, "Cu 3d": {"electrons_per_atom": 9.7, "centre_eV": -1.02, "lower_mark_eV": -3.0, "upper_mark_eV": -0.1}, "C 2p": {"electrons_per_atom": 2.6, "centre_eV": -6.15, "lower_mark_eV": -9.6, "upper_mark_eV": -2.8}, "S 3p": {"electrons_per_atom": 4.4, "centre_eV": -2.9, "lower_mark_eV": -6.6, "upper_mark_eV": -0.7}, "Cl 3p": {"electrons_per_atom": 5.7, "centre_eV": -2.88, "lower_mark_eV": -3.8, "upper_mark_eV": -1.6}}, "shares_within_0.3_eV_of_the_valence_band_top_percent": {"Cu 3d": 61, "S 3p": 20, "N 2p": 6, "C 2p": 5, "Cl 3p": 3, "H 1s": 1, "the rest": 5}, "shares_within_0.3_eV_of_the_conduction_band_bottom_percent": {"C 2p": 66, "N 2p": 26, "Cu 3d": 2, "S 3p": 1, "the rest": 4}, "shares_of_the_highest_filled_state_percent": {"Cu 3d": 60, "S 3p": 21, "N 2p": 5, "C 2p": 4, "Cl 3p": 3, "H 1s": 1, "the rest": 6}, "shares_of_the_lowest_empty_state_percent": {"C 2p": 66, "N 2p": 27, "Cu 3d": 2, "S 3p": 1, "the rest": 4}}, "ground_state": {"method": "r²SCAN+rVV10", "program": "our DFT code", "energy_above_hull_meV_per_atom": 169, "magnetic_order": "none"}, "notes_on_the_results": {"notes": ["What a shell has below the lowest energy that is counted, as in the 2s bands of N, O and F, is left out, so its count can be short. That limit may run through a band here, so the marks and centres of N 2p and H 1s may depend on it.", "The remaining notes are on the crystal's structure and ground state.", "The crystal's relaxation moved far from the starting structure.", "Its volume ends 9% smaller than in the measured structure from which it began. The calculation leaves out thermal and zero-point expansion."]}, "run_times": {"this_property": ["Our DFT code, r²SCAN+rVV10 single point with density of states (80 atoms, 3×3×3 k-mesh, 294-point k-mesh for the density of states): 6.5 min on 16 vCPUs (Intel Xeon)."]}}